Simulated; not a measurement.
{"formula": "BaTl2", "space_group": "P6_3/mmc", "property": "relaxed structure and formation energy", "method": {"name": "r²SCAN", "program": "our DFT code", "known_error": "On alloys and other crystals with few anions or none in our tests, it missed measured formation enthalpies by 0.05 eV per atom and volumes by 1.5% on average. Its competing phases and elements may have used one too. Put on one zero, their energies agreed within 0.13 meV per atom in nine of ten, but about one magnetic run in fifty ended in another state."}, "notes": ["A learned potential took the relaxation's first steps, and DFT finished it. No distortion of lower symmetry was looked for, except any that an order of spins or orbitals brings, so the crystal may be unstable against one.", "The values with spin–orbit coupling rest on a further run, with no atom moved. All the others leave it out. In our tests on six compounds, our DFT code and VASP differed by 0.01 eV per atom on average in the coupling's effect on the formation energy.", "The hull is built from a list of measured and predicted phases of these elements, in the same method. Most of those were relaxed by a learned potential and then loosely by DFT, which in a few left the potential's cell as it was.", "Without spin–orbit coupling, which lowers free atoms of Tl, Pb, Bi and Po, the cohesive energy is too high.", "The states at the Fermi level are averaged over about 0.1 eV.", "The formation energy is relative to bcc Ba and hcp Tl."], "structure": {"cell": {"a": 5.288, "c": 8.579}, "sites": [["Ba", "2b", 0, 0, 0.25], ["Tl", "4f", "1/3", "2/3", 0.0463]], "relaxed_in": "r²SCAN", "before_relaxation": {"source": "a calculated one from the Materials Project", "space_group": "P6_3/mmc", "cell": {"a": 5.294, "c": 8.628}, "sites": [["Ba", "2b", 0, 0, 0.25], ["Tl", "4f", "1/3", "2/3", 0.0463]]}}, "values": {"formation_energy_eV_per_atom": -0.514, "energy_above_hull_meV_per_atom": 0, "cohesive_energy_eV_per_atom": 2.58, "band_gap_eV": 0.0, "states_at_fermi_level_per_eV_per_atom": 0.12, "unenhanced_sommerfeld_coefficient_mJ_per_K2_per_mol_of_atoms": 0.28, "density_g_per_cm3": 8.73, "volume_Å3_per_atom": 34.62, "magnetic_order": "none", "formation_energy_with_spin_orbit_eV_per_atom": -0.566, "band_gap_with_spin_orbit_eV": 0.0, "states_at_fermi_level_with_spin_orbit_per_eV_per_atom": 0.09, "dimensions_of_bonding": 3, "is_polar": false, "nearest_neighbours_Å": {"Tl–Tl": 3.15, "Ba–Tl": 3.52}, "neighbours": {"Ba": "12 Tl (6 at 3.52 and 6 at 3.97 Å) and 2 Ba at 4.29 Å", "Tl": "4 Tl (3 at 3.15 and 1 at 3.50 Å) and 6 Ba (3 at 3.52 and 3 at 3.97 Å)"}, "lowest_mixture_of_other_formulas": [{"formula": "Ba3Tl5", "space_group": "Cmcm", "share_of_atoms": 0.667, "formation_energy_eV_per_atom": -0.475, "structure_is_by_analogy": true}, {"formula": "BaTl3", "space_group": "P6_3/mmc", "share_of_atoms": 0.333, "formation_energy_eV_per_atom": -0.39, "structure_is_from": "the Materials Project"}], "energy_above_that_mixture_meV_per_atom": -68}, "notes_on_the_results": {"notes": ["Another structure of this formula, one built by analogy with a form of BaIn₂, in space group Imma, lies 12 meV per atom above the crystal.", "The relaxed crystal is itself among the listed phases, one from the Materials Project, and the Materials Project or the COD lists a sample in its space group.", "No moments survive from a start with parallel spins.", "Its electrons could fill whole bands, but these overlap the next by at least 0.71 eV."]}, "run_times": {"relaxation_and_ground_state": ["Our DFT code, r²SCAN single point, 4 runs (6 atoms): from 5 s (196 k-points, light settings) to 8 s (600 k-points) on 4 vCPUs (AMD EPYC), summing to 27 s.", "Our DFT code, r²SCAN relaxation (6 atoms, 245 k-points, 5 steps): 13 s on 4 vCPUs (AMD EPYC).", "Our DFT code, r²SCAN single point with band energies, 3 runs (6 atoms, 320 k-points): from 5 s (bands at 10 k-points) to 11 s (bands at 112 k-points) on 4 vCPUs (AMD EPYC), summing to 21 s.", "Our DFT code, r²SCAN single point with band energies (6 atoms, 320 k-points, bands at 302 k-points): 7 s on 16 vCPUs (AMD EPYC).", "Our DFT code, r²SCAN single point with density of states (6 atoms, 144 k-points, 1,152-point k-mesh for the density of states): 9 s on 4 vCPUs (AMD EPYC).", "Our DFT code, r²SCAN+SOC single point with density of states (6 atoms, 144 k-points, 1,152-point k-mesh for the density of states): 14 s on 16 vCPUs (AMD EPYC).", "Together these used 10 vCPU-minutes."]}}